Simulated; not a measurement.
{"formula": "Ti4NbC4", "space_group": "I4/m", "property": "surface energy and work function", "of": {"face": "(1 0 1)", "termination": "Ti, with C at 0.33 Å and Ti at 0.75 Å beneath it as cut"}, "method": {"name": "r²SCAN on a slab", "program": "dft", "known_error": "In our r²SCAN tests, work functions were 0.2 eV too low on average and up to 0.7 (37 faces of 16 crystals), and five elements' mean surface energies within 21% of measurement; compounds' are untested."}, "notes": ["The surface stress is rough: in our test on one face of a metal, it went from 0.8 to 1.9 N/m with the mesh and the thickness.", "The cut breaks 31.8 Ti–Ti (2.99 to 3.28 Å), 21.2 Ti–C (2.16 to 2.24 Å) and 14.1 Ti–Nb (3.16 Å) bonds per nm², for the two new faces together.", "The slab is bare and stoichiometric. A learned potential (PET-OMat) chose its cut and starting positions, from which r²SCAN relaxed it. A reconstruction may have been missed, and no other thickness was tried."], "structure": {"cell": {"a": 6.932, "c": 4.303}, "sites": [["Ti", "8h", 0.1848, 0.3889, 0], ["Nb", "2a", 0, 0, 0], ["C", "8h", 0.099, 0.7005, 0]], "relaxed_in": "r²SCAN", "starting_structure": "a calculated one from the Alexandria database", "slab": {"atoms": 27, "thickness_A": 11.0, "surface_cell": {"a": 5.35, "b": 5.35, "gamma": 80.7}}}, "values": {"surface_energy_J_per_m2": 2.74, "work_function_eV": 3.18, "tensile_surface_stress_averaged_over_directions_N_per_m": 0.8, "outer_atoms_move_out_from_slab_middle_A": {"Ti": -0.15}}, "ground_state": {"method": "r²SCAN", "program": "dft", "energy_above_hull_meV_per_atom": 41, "magnetic_order": "none"}, "run_times": {"this_property": ["The learned potential PET-OMat, first guess at the structure, which DFT may not use (9 atoms): 10 s on 4 vCPUs (Intel Xeon).", "The learned potential PET-OMat, screening and relaxations of candidate slabs, 3 runs (at most 112 atoms): from 35 s (1 face) to 3.2 min (14 faces) on 16 vCPUs (AMD EPYC), summing to 4.5 min.", "r²SCAN relaxation in a fixed cell (45 atoms, 36 k-points, cell with vacuum, 6 steps): 38 s on 16 vCPUs (AMD EPYC).", "r²SCAN single point, 2 runs: 37 s (45 atoms, 64 k-points, cell with vacuum) and 45 s (9 atoms, 1,984 k-points) on 16 vCPUs (AMD EPYC).", "r²SCAN relaxation in a fixed cell, 3 runs (cell with vacuum): from 22 s (27 atoms, 49 k-points, 5 steps) to 48 s (54 atoms, 36 k-points, 6 steps) on 16 vCPUs (AMD EPYC), summing to 1.8 min.", "r²SCAN single point, 5 runs: from 95 s (27 atoms, 121 k-points, cell with vacuum) to 4.9 min (27 atoms, 169 k-points, cell with vacuum) on 4 vCPUs, summing to 16 min.", "r²SCAN single point (9 atoms, 2,178 k-points): 53 s on 16 vCPUs (Intel Xeon Platinum 8375C).", "Together these used 3.6 vCPU-hours.", "These runs were for 4 cuts of its faces together."]}}